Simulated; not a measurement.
{"formula": "FeCO3", "space_group": "R-3c", "property": "the elastic constants, and the bulk, shear and Young's moduli", "method": {"name": "small strains, starting from the crystal as relaxed in rev-vdW-DF2", "program": "VASP 6.6.1", "run_in": "rev-vdW-DF2", "as_run": ["VASP strained the relaxed crystal, in rev-vdW-DF2."], "in_general": "The cell is strained slightly along each independent direction, its atoms are relaxed, and the elastic constants are read from the stresses, in the ground state's own method and magnetic order. The moduli are Hill's means for a dense polycrystal at 0 K. They say how a perfect crystal gives at first, and nothing of when it yields or breaks. Our DFT code, VASP or ABINIT gives the forces and stresses, and our own scripts fit the constants to them. Outside our DFT code they also relax the atoms, and they correct VASP's stress for its cutoff."}, "notes": ["VASP strained the relaxed crystal, in rev-vdW-DF2."], "values": {"bulk_modulus_in_GPa": null, "shear_modulus_in_GPa": null, "Young's_modulus_in_GPa": null}, "structure": {"cell": {"a": 4.689, "c": 15.131}, "sites": [["Fe", "6b", 0, 0, 0], ["C", "6a", 0, 0, 0.25], ["O", "18e", 0.2765, 0, 0.25]], "relaxed_in": "rev-vdW-DF2", "starting_structure": "a measured one from the Crystallography Open Database"}, "notes_on_the_results": {"notes": ["Stiffness: no result. A strained cell's calculation didn't finish."]}, "run_times": {"this_calculation": ["The learned potential PET-OMat, finite-difference Hessian to precondition DFT's relaxation, 5 runs (20 atoms): 8 to 11 s each on 4 vCPUs (AMD EPYC), summing to 49 s.", "VASP, rev-vdW-DF2 relaxation in a fixed cell for the elastic constants, 2 runs (20 atoms, 960 k-points, spin-polarised, 3 steps): 82 to 99 min each on 32 vCPUs.", "VASP, rev-vdW-DF2 relaxation in a fixed cell for the elastic constants, unfinished (20 atoms, 960 k-points, spin-polarised): 5.0 h on 32 vCPUs (AMD EPYC).", "Together these used 256 vCPU-hours."]}}